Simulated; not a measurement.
{"formula": "K2Na3SiP3", "space_group": "Pnma", "property": "spin–orbit splittings at the band edges", "method": {"name": "r²SCAN with spin–orbit coupling", "program": "dft", "known_error": "In our tests on 11 semiconductors with no atom heavier than tellurium, r²SCAN's split-off energies were typically 5% under the measured ones (in Carrier and Wei, arXiv:cond-mat/0403409), while its gaps are usually too narrow, and its spin splittings have had only one test against measurement (Sakano et al., arXiv:1205.3005)."}, "notes": ["The bands, and so the gap, were made self-consistent with spin–orbit coupling, with no atom moved.", "The crystal has an inversion, which with time reversal keeps every level twofold, so no band's spins are split.", "Coordinates of k are in the reciprocal axes of the conventional cell."], "caution": "The crystal's structure or ground state is in some doubt; see the notes after the results.", "structure": {"cell": {"a": 14.48, "b": 4.707, "c": 13.172}, "sites": [["K", "4c", 0.0104, 0.25, 0.1401], ["K", "4c", 0.3038, 0.25, 0.5582], ["Na", "4c", 0.059, 0.25, 0.4291], ["Na", "4c", 0.0868, 0.25, 0.6795], ["Na", "4c", 0.2568, 0.25, 0.2664], ["Si", "4c", 0.2967, 0.25, 0.9143], ["P", "4c", 0.1477, 0.25, 0.8918], ["P", "4c", 0.3573, 0.25, 0.0664], ["P", "4c", 0.3889, 0.25, 0.7847]], "relaxed_in": "r²SCAN+rVV10", "starting_structure": "a measured one from the Crystallography Open Database"}, "values": {"r²SCAN_gap_without_the_coupling_eV": 1.09, "r²SCAN_gap_with_the_coupling_eV": 1.09, "valence_top_at": "near k = (0.25, 0.25, 0)", "conduction_bottom_at": "near k = (0, 0.49, 0)", "valence_spin_splitting_meV": 0, "valence_spin_splitting_coefficient_α_eV_Å": 0, "conduction_spin_splitting_meV": 0, "conduction_spin_splitting_coefficient_α_eV_Å": 0}, "ground_state": {"method": "r²SCAN+rVV10", "program": "dft", "energy_above_hull_meV_per_atom": 0, "magnetic_order": "none"}, "notes_on_the_results": {"notes": ["Without the coupling, neither edge is a threefold level that lies clear of the other bands, so no split-off energy is given.", "The remaining notes are on the crystal's structure and ground state.", "At its size, the gap in r²SCAN+rVV10 is typically 20 to 40% too narrow, by our tests, and can be under half the real one."]}, "run_times": {"this_property": ["r²SCAN single point (36 atoms, 12 k-points): 22 s on 4 vCPUs (AMD EPYC).", "r²SCAN single point (36 atoms, 60 k-points): 17 s on 16 vCPUs (AMD EPYC).", "r²SCAN single point with band energies, 3 runs (36 atoms, 12 k-points): from 13 s (bands at 15 k-points) to 23 s (bands at 38 k-points) on 16 vCPUs (AMD EPYC), summing to 51 s.", "r²SCAN+SOC single point with band energies (36 atoms, 12 k-points, with a search for the band edges over many further k-points): 77 s on 16 vCPUs (AMD EPYC).", "Together these used 40 vCPU-minutes."]}}